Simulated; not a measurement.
{"formula": "LaMgPd5P2", "space_group": "P4/mmm", "property": "electric field gradients and quadrupole couplings", "method": {"name": "r²SCAN", "program": "dft", "known_error": "In our tests on 74 crystals, 83 quadrupole couplings of various elements lay typically 10% from the measured ones, and within 25% four times in five, though small ones can be far off."}, "notes": ["The gradients are for atoms at rest. Vzz is the tensor's principal value of largest size. A coupling is the size of eQVzz/h, for the isotope's tabulated quadrupole moment Q (Stone, IAEA, INDC(NDS)-0833, 2021). A site's number counts its element's sites in the structure's order."], "caution": "Some of these results are doubtful; see the notes after them.", "values": {"sites": {"La": {"Vzz_1e21_V_per_m2": -4.75, "asymmetry": 0.0, "Vzz_axis": "along c", "isotope": "139La", "quadrupole_coupling_size_MHz": 23.7, "highest_NQR_line_MHz": 5.07}, "Mg": {"Vzz_1e21_V_per_m2": 0.1, "asymmetry": 0.0, "isotope": "25Mg", "quadrupole_coupling_size_MHz": 0.475, "highest_NQR_line_MHz": 0.142}, "Pd1": {"Vzz_1e21_V_per_m2": null}, "Pd2": {"Vzz_1e21_V_per_m2": null}, "P": {"Vzz_1e21_V_per_m2": 7.71, "asymmetry": 0.0}}}, "structure": {"cell": {"a": 4.177, "c": 8.486}, "sites": [["La", "1a", 0, 0, 0], ["Mg", "1b", 0, 0, 0.5], ["Pd", "1d", 0.5, 0.5, 0.5], ["Pd", "4i", 0, 0.5, 0.2795], ["P", "2h", 0.5, 0.5, 0.1354]], "relaxed_in": "r²SCAN", "starting_structure": "a calculated one from the Alexandria database"}, "ground_state": {"method": "r²SCAN", "program": "dft", "energy_above_hull_meV_per_atom": 3, "magnetic_order": "none"}, "notes_on_the_results": {"notes": ["In 10²¹ V/m², Vzz comes out as −0.18 (asymmetry 0.00) at Pd1 and −4.37 (asymmetry 0.20) at Pd2. That isn't given as a value, since it's what is left of large parts that cancel, on which our codes have disagreed.", "At Mg and P, a coarser mesh of k-points may change the gradient by up to a quarter, or by 0.04 × 10²¹ V/m² where it is small."]}, "run_times": {"this_property": ["r²SCAN single point with electric field gradients (9 atoms, 2,700 k-points): 14 s on 16 vCPUs (AMD EPYC).", "r²SCAN single point with electric field gradients (9 atoms, 1,210 k-points): 24 s on 4 vCPUs (AMD EPYC).", "Together these used 5.3 vCPU-minutes."]}}